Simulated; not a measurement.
{"formula": "Ba3Sr3Mo2N8", "space_group": "P2_12_12_1", "property": "refractive index and optical absorption", "method": {"name": "r²SCAN by independent particles, moved to HSE06's gap, without excitons, local fields, phonons or spin–orbit coupling", "program": "dft", "known_error": "In our tests on 54 crystals with direct gaps over 1.2 eV, it missed the refractive index measured below the gap by 3% on average, while Abbe numbers were about a quarter too high, and absorption near the edge was often only half the measured."}, "notes": ["The onsets share the error of HSE06's gap. In our tests on 150 semiconductors to which it gave 1 to 4 eV, HSE06 missed the measured gap by 0.3 eV on average, and was up to about 1 eV too narrow in ionic ones.", "The remaining notes are on the crystal's structure and ground state.", "The gap in r²SCAN is typically 20 to 30% too narrow, by our tests."], "structure": {"cell": {"a": 9.938, "b": 10.598, "c": 11.959}, "sites": [["Ba", "4a", 0.0574, 0.0213, 0.3658], ["Ba", "4a", 0.0595, 0.5235, 0.6303], ["Ba", "4a", 0.1201, 0.7223, 0.8962], ["Sr", "4a", 0.1276, 0.2166, 0.111], ["Sr", "4a", 0.2178, 0.1261, 0.6464], ["Sr", "4a", 0.2178, 0.6256, 0.3552], ["Mo", "4a", 0.0496, 0.3481, 0.361], ["Mo", "4a", 0.0496, 0.8463, 0.6327], ["N", "4a", 0.0467, 0.9827, 0.0775], ["N", "4a", 0.0491, 0.4762, 0.9319], ["N", "4a", 0.068, 0.243, 0.7865], ["N", "4a", 0.0674, 0.7445, 0.2196], ["N", "4a", 0.1281, 0.2498, 0.4725], ["N", "4a", 0.1329, 0.7468, 0.525], ["N", "4a", 0.181, 0.4059, 0.262], ["N", "4a", 0.1801, 0.9081, 0.7312]], "relaxed_in": "r²SCAN", "starting_structure": "a guess, made by putting other elements into another crystal's structure, and relaxing or resizing it with learned potentials"}, "values": {"refractive_index_at_long_wavelengths": 2.33, "electronic_permittivity": 5.42, "refractive_index_at_589_nm": 2.46, "refractive_index_at_589_nm_by_polarisation": {"along a": 2.43, "along b": 2.48, "along c": 2.47}, "birefringence_at_long_wavelengths": 0.035, "birefringence_at_589_nm": 0.042, "abbe_number": 12, "onset_of_direct_absorption_at_1_per_μm_eV": 3.19, "onset_above_band_gap_eV": 0.06, "onset_of_direct_absorption_at_10_per_μm_eV": 3.48, "direct_absorption_at_589_nm_per_μm": 0, "efficiency_of_an_ideal_solar_cell_0.5_μm_thick_by_direct_absorption_percent": 2.9}, "ground_state": {"method": "r²SCAN", "program": "dft", "energy_above_hull_meV_per_atom": 0, "magnetic_order": "none"}, "notes_on_the_results": {"notes": ["Every transition is moved up by 0.64 eV, which makes the least direct gap 3.14 eV, as in HSE06. That is also its band gap, to within 0.02 eV.", "The transition across r²SCAN's least direct gap, at Γ, is forbidden or nearly so: its Kane energy 2|p|²/m is under 0.01 eV. The first transition at that point whose mean Kane energy is 1 eV or more lies 0.30 eV higher.", "The polarisations' onsets lie close together: their spread, from where one reaches 1 per μm to where all do, is 0.05 eV.", "Up to 10 eV, the mean ε₂, smoothed by 0.1 eV, has peaks of 6.1 at 4.7 eV and 6.6 at 6.4 eV.", "Sunlight (AM1.5G) offers 1.2 mA/cm² above the band gap of 3.13 eV, of which a film 500 nm thick on a mirror, with no reflection at its front, absorbs 1.1. With only the radiative loss of a perfect absorber with that gap, a film's efficiency would be 2.9%."]}, "run_times": {"this_property": ["HSE06 single point with band energies (64 atoms, 4 k-points, bands at 5 k-points): 53 s on 32 vCPUs (AMD EPYC).", "r²SCAN single point with independent-particle optics (64 atoms, 3×3×3 k-mesh, 657 bands, k·p interpolation between the k-points): 2.6 min on 16 vCPUs (AMD EPYC).", "r²SCAN single point with independent-particle optics (64 atoms, 3×3×3 k-mesh, 1 k-point for the optics, 260 empty bands): 2.0 min on 16 vCPUs (AMD EPYC).", "Together these used 1.7 vCPU-hours."]}}